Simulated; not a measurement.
{"formula": "AgCoMnCl6", "space_group": "P-31c", "property": "relaxed structure and formation energy", "method": {"name": "r²SCAN+U (U = 2.3 eV on Co and 1.7 eV on Mn)", "program": "dft", "known_error": "On oxides and halides with a U in our tests, it missed measured formation enthalpies by 0.03 eV per atom and volumes by 1% on average. Its competing phases and elements may have used any of our builds. Put on one zero, their energies agreed within 0.13 meV per atom in nine of ten, but about one magnetic run in fifty ended in another state."}, "notes": ["A learned potential took the relaxation's first steps, and DFT finished it. No distortion of lower symmetry was looked for, except any that an order of spins or orbitals brings, so the crystal may be unstable against one.", "The hull is built from a list of measured and predicted phases of these elements, in the same method. Most of those were relaxed by a learned potential and then loosely by DFT, which in a few left the potential's cell as it was.", "The energies of the metals with a U, and of O₂, F₂ and Cl₂, each have a shift that is fitted to measured formation enthalpies.", "The states at the Fermi level are averaged over about 0.1 eV.", "The formation energy is relative to fcc Ag, Co's fitted energy, Mn's fitted energy and Cl₂'s fitted energy.", "Our list of phases has no other structure of this formula, so none was compared.", "r²SCAN+U can choose the wrong magnetic order, or give one to a crystal that really has none."], "caution": "Some of these results are doubtful; see the notes after them.", "values": {"formation_energy_eV_per_atom": -1.049, "energy_above_hull_meV_per_atom": 26, "band_gap_eV": 0.0, "states_at_fermi_level_per_eV_per_atom": 0.31, "unenhanced_sommerfeld_coefficient_mJ_per_K2_per_mol_of_atoms": 0.74, "density_g_per_cm3": 3.66, "volume_Å3_per_atom": 21.87, "magnetic_order": "ferromagnetic", "kind_of_order_is_decided_in_this_method": false, "net_moment_μB_per_formula_unit": 7.0, "dimensions_of_bonding": 3, "is_polar": false, "nearest_neighbours_Å": {"Co–Cl": 2.45, "Mn–Cl": 2.45, "Ag–Cl": 2.67}, "neighbours": {"Ag": "6 Cl at 2.67 Å [AgCl₆ octahedron]", "Co": "6 Cl at 2.45 Å [CoCl₆ octahedron, angles 85 to 92°]", "Mn": "6 Cl at 2.45 Å [MnCl₆ octahedron, angles 85 to 92°]", "Cl": "1 Co at 2.45 Å, 1 Mn at 2.45 Å and 1 Ag at 2.67 Å"}, "shortest_distances_of_other_pairs_Å": {"Co–Mn": 3.61}, "lowest_mixture_of_other_formulas": [{"formula": "CoCl2", "space_group": "R-3m", "share_of_atoms": 0.333, "formation_energy_eV_per_atom": -1.074, "structure_is_from": "the Materials Project"}, {"formula": "Ag3Cl5", "space_group": "C2/m", "share_of_atoms": 0.296, "formation_energy_eV_per_atom": -0.569, "structure_is_by_analogy": true}, {"formula": "MnCl2", "space_group": "R-3m", "share_of_atoms": 0.222, "formation_energy_eV_per_atom": -1.637, "structure_is_from": "the Materials Project"}, {"formula": "MnCl3", "space_group": "P-1", "share_of_atoms": 0.148, "formation_energy_eV_per_atom": -1.249, "structure_is_by_analogy": true}], "energy_above_that_mixture_meV_per_atom": 26}, "structure": {"cell": {"a": 6.254, "c": 11.624}, "sites": [["Ag", "2b", 0, 0, 0], ["Co", "2c", "1/3", "2/3", 0.25], ["Mn", "2d", "2/3", "1/3", 0.25], ["Cl", "12i", 0, 0.3493, 0.1323]], "relaxed_in": "r²SCAN+U (U = 2.3 eV on Co and 1.7 eV on Mn)", "before_relaxation": {"source": "a calculated one from the Alexandria database", "space_group": "P-31c", "cell": {"a": 6.223, "c": 11.771}, "sites": [["Ag", "2b", 0, 0, 0], ["Co", "2c", "1/3", "2/3", 0.25], ["Mn", "2d", "2/3", "1/3", 0.25], ["Cl", "12i", 0.0284, 0.3751, 0.1378]]}}, "notes_on_the_results": {"notes": ["Through its 6 Cl, Ag shares corners with 6 Co and 6 Mn. Through its 6 Cl, Co shares edges with 3 Mn, and corners with 6 Ag. Through its 6 Cl, Mn shares edges with 3 Co, and corners with 6 Ag.", "The magnetic order is undecided, since the lowest states are too close to rank with confidence.", "The Co and Mn ions lie on a symmetry axis and, by a rough count from the net moment, may have their d level partly filled, and no run started from a Jahn–Teller distortion that alternates from ion to ion. So r²SCAN+U could have missed a gap that needs such a distortion, or an order of the orbitals or charges.", "Occupations of the d shells' natural orbitals, out of 1 for each spin, with U = 2.3 eV on Co and 1.7 eV on Mn: Co, majority 1.00 × 3, 0.99 × 2 and minority 0.99 × 2, 0.13 × 2, 0.03; Mn, majority 1.00 × 3, 0.91 × 2 and minority 0.14 × 2, 0.04 × 3.", "The electrons with a U may settle in several states, and this is the lowest that a search found in this cell.", "The crystal comes out as a metal with its U, which suits insulators: a U favours moments, and an order of charges or orbitals that would open a gap can be missed."]}, "run_times": {"relaxation_and_ground_state": ["The learned potential PET-OMat, first guess at the structure, which DFT may not use (18 atoms): 8 s on 4 vCPUs (Intel Xeon).", "r²SCAN+U single point, 15 runs (18 atoms, spin-polarised): from 15 s (18 k-points, light settings) to 48 s (75 k-points, light settings) on 4 vCPUs (Intel Xeon), summing to 8.3 min.", "r²SCAN+U single point, 15 runs (spin-polarised): from 8 s (18 atoms, 75 k-points, light settings) to 91 s (36 atoms, 54 k-points, light settings) on 16 vCPUs, summing to 9.3 min.", "r²SCAN+U search for the lowest filling of the orbitals, 2 runs (18 atoms, 12 k-points, spin-polarised, light settings): 25 s to 1.9 min each on 4 vCPUs (Intel Xeon).", "r²SCAN+U single point, 4 runs (18 atoms, 32 k-points, spin-polarised): 2.6 to 15 min each on 4 vCPUs (Intel Xeon), summing to 39 min.", "r²SCAN+U relaxation (18 atoms, 144 k-points, spin-polarised, 7 steps): 49 s on 16 vCPUs (Intel Xeon).", "r²SCAN+U single point with band energies, 2 runs (18 atoms, 320 k-points, spin-polarised): 32 s (bands at 9 k-points) and 54 s (bands at 72 k-points) on 16 vCPUs (Intel Xeon).", "Together these used 6.4 vCPU-hours."]}}